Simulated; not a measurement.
{"formula": "Zn2PCl", "space_group": "I-42d", "property": "Bader charges", "method": {"name": "r²SCAN, with Bader's analysis of the density", "program": "our DFT code", "known_error": "In our tests on over 100 crystals, our DFT code's and VASP's mean charges of an element differed by 0.01 e in the median, and by about 0.3 e at most, in perchlorates, where our DFT code's match a calculation with all the electrons."}, "notes": ["A Bader charge is not an oxidation state: in a salt it's usually smaller, and in an alloy it also counts how the atoms share the space.", "Our own script averages the atoms' charges, and gives any maximum of the density on a bond between two like atoms of a non-metal or metalloid to those atoms.", "The remaining notes are on the crystal's structure and ground state.", "The gap in r²SCAN is typically 20 to 30% too narrow, by our tests."], "structure": {"cell": {"a": 5.531, "c": 11.446}, "sites": [["Zn", "8d", 0.1973, 0.25, 0.125], ["P", "4a", 0, 0, 0], ["Cl", "4b", 0, 0, 0.5]], "relaxed_in": "r²SCAN", "starting_structure": "a calculated one from the Alexandria database"}, "values": {"mean_charges_e": {"Zn": 0.78, "P": -0.88, "Cl": -0.68}, "mean_basin_volumes_Å3": {"Zn": 15.7, "P": 27.6, "Cl": 28.5}}, "ground_state": {"method": "r²SCAN", "program": "our DFT code", "energy_above_hull_meV_per_atom": 19, "magnetic_order": "none"}, "run_times": {"this_property": ["Our DFT code, r²SCAN single point with Bader charges (8 atoms, 245 k-points): 20 s on 4 vCPUs (Intel Xeon)."]}}